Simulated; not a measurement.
{"formula": "Hf3VPd12", "space_group": "P4/mmm", "property": "orbital make-up of the electronic states", "method": {"name": "r²SCAN, with Löwdin's projections of the states", "program": "our DFT code", "known_error": "In our tests on 61 crystals, our DFT code and VASP agreed within 0.05 eV on a centre and 1 point on a share nine times in ten, but another choice of orbitals often changes a share by 10 to 60% of itself, and typically moves a centre by 0.1 eV, or by 0.3 for an early metal's d and 0.7 for a metal's p."}, "notes": ["Our DFT code projects the states on free atoms' orbitals, made orthogonal by Löwdin's method, and our own script averages over energy, so counts and shares are approximate.", "A shell's centre is the mean energy of the middle 80% of its filled states, over all its element's atoms, and its marks are the means around their 10% and 90% points. Its count includes its share of the bonds, so a formally empty shell has one too.", "Energies are from the Fermi level, and states are counted down to −12 eV, or −17 for Hf 5d and V 3d. A shell may have gaps between its marks, so its centre is a mean and needn't be a level. Weight in a distant band can pull a mark far out, and the centre too.", "Densities of states are of both spins, and are converged to about 5%, except beside narrow peaks and in dips. Those at the Fermi level are averaged over about 0.1 eV, so beside a steep edge they take in its tail.", "The rest of the states lies in shells that aren't named, such as most elements' outer s, or in no orbital, as between the atoms. Most metals' empty p shells aren't projected on, so their neighbours' counts and shares take in part of that weight.", "These states are calculated without spin–orbit coupling, which would split Hf 5d.", "The remaining notes are on the crystal's structure and ground state.", "r²SCAN can give a metal moments that are too large, or that the real one lacks, and can choose the wrong order."], "caution": "The crystal's structure or ground state is in some doubt; see the notes after the results.", "values": {"filled_shells": {"Hf 5d": {"electrons_per_atom": 2.7, "centre_eV": -3.54, "lower_mark_eV": -5.6, "upper_mark_eV": -1.0}, "V 3d": {"electrons_per_atom": 3.6, "centre_eV": -1.82, "lower_mark_eV": -4.6, "upper_mark_eV": -0.3}, "Pd 4d": {"electrons_per_atom": 9.3, "centre_eV": -3.43, "lower_mark_eV": -5.2, "upper_mark_eV": -1.5}}, "states_at_the_fermi_level_per_eV_per_atom": 0.18, "mean_states_per_eV_per_atom_in_ranges_from_the_fermi_level": {"−1.5 to 0 eV": 0.68, "−0.3 to 0 eV": 0.21, "0 to 0.3 eV": 0.14, "0 to 1.5 eV": 0.56}, "shares_at_the_fermi_level_percent": {"V 3d": 33, "Pd 4d": 21, "Hf 5d": 15, "the rest": 31}, "states_at_the_fermi_level_per_eV_per_atom_of_its_element": {"Hf 5d": 0.14, "V 3d": 0.94, "Pd 4d": 0.049}}, "structure": {"cell": {"a": 3.961, "c": 15.831}, "sites": [["Hf", "1a", 0, 0, 0], ["Hf", "2g", 0, 0, 0.255], ["V", "1b", 0, 0, 0.5], ["Pd", "1c", 0.5, 0.5, 0], ["Pd", "1d", 0.5, 0.5, 0.5], ["Pd", "2h", 0.5, 0.5, 0.2511], ["Pd", "4i", 0, 0.5, 0.1258], ["Pd", "4i", 0, 0.5, 0.3775]], "relaxed_in": "r²SCAN", "starting_structure": "a calculated one from the Alexandria database"}, "ground_state": {"method": "r²SCAN", "program": "our DFT code", "energy_above_hull_meV_per_atom": 0, "magnetic_order": "ferromagnetic", "kind_of_order_is_decided_in_this_method": false}, "notes_on_the_results": {"notes": ["Within 1.5 eV of the Fermi level the density of states, per eV and atom and averaged over about 0.1 eV, is highest (1.69) at +1.35 eV. Within 1.5 eV of the Fermi level it is lowest (0.13) at +0.25 eV.", "The remaining notes are on the crystal's structure and ground state.", "The magnetic order is undecided, since the lowest states are too close to rank with confidence.", "Spin–orbit coupling takes the ground state's density of states at the Fermi level from 0.18 to 0.23 per eV per atom."]}, "run_times": {"this_property": ["Our DFT code, r²SCAN single point with density of states, 2 runs (16 atoms, 1,445-point k-mesh for the density of states, spin-polarised): 74 s (243 k-points) and 2.5 min (784 k-points) on 16 vCPUs (AMD EPYC)."]}}